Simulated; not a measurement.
{"formula": "RbLiMgO2", "space_group": "C2/m", "property": "band gap", "method": {"name": "HSE06, without phonons or spin–orbit coupling, but for the values that name the coupling", "program": "dft", "known_error": "In our tests on four oxides of alkali or alkaline-earth metals to which it gave over 4 eV, HSE06 was 1.0 to 1.7 eV narrower than the measured band gap."}, "notes": ["HSE06's band edges were sought on its k-mesh, at points where the ground state's bands lie at or near their edges, and where its own levels pointed to a narrower gap. So a place that symmetry doesn't fix is usually taken from those bands, and is only rough.", "Coordinates of k are in the reciprocal axes of the conventional cell.", "In hindsight, the tests on four oxides probably overstate HSE06's error by about a fifth, since for Li₂O and CaO they set its indirect gap against a measured one that is probably direct. With its direct gaps for those two, HSE06 is about 0.8 to 1.35 eV too narrow."], "values": {"band_gap_eV": 4.96, "gap_type": "indirect", "valence_top_at": "near k = (0.43, 0.04, −0.06)", "conduction_bottom_at": "Γ", "least_direct_gap_eV": 5.01, "least_direct_gap_at": "Γ", "band_gap_with_spin_orbit_eV": 4.96}, "structure": {"cell": {"a": 10.89, "b": 3.391, "c": 8.485, "beta": 117.55}, "sites": [["Rb", "4i", 0.1648, 1, 0.1322], ["Li", "4i", 0.3339, 1, 0.5468], ["Mg", "4i", 0.0344, 1, 0.6714], ["O", "4i", 0.1524, 1, 0.5497], ["O", "4i", 0.4685, 1, 0.2113]], "relaxed_in": "r²SCAN", "starting_structure": "a calculated one from the Open Quantum Materials Database"}, "ground_state": {"method": "r²SCAN", "program": "dft", "energy_above_hull_meV_per_atom": 3, "band_gap_eV": 4.1, "magnetic_order": "none"}, "notes_on_the_results": {"notes": ["At their nearest, the two edges' k-points lie 0.27 Å⁻¹ apart.", "Spin–orbit coupling doesn't change the gap in r²SCAN on this structure, and so is taken not to change HSE06's.", "The remaining notes are on the crystal's structure and ground state.", "The crystal's relaxation began in space group P-1 with 10 atoms in the primitive cell, and ended within 0.03 Å of the higher symmetry of space group C2/m."]}, "run_times": {"this_property": ["HSE06 single point with band energies (10 atoms, 40 k-points, bands at 7 k-points): 10 s on 16 vCPUs (AMD EPYC).", "r²SCAN+SOC single point with band energies (10 atoms, 80 k-points, with a search for the band edges over many further k-points): 10 s on 16 vCPUs (AMD EPYC).", "Together these used 5.3 vCPU-minutes.", "Of these, the runs added for a study of the band edges with spin–orbit coupling (methods run: r²SCAN+SOC) used 2.7 vCPU-minutes.", "A calculation may also rest on runs that weren't added for it."]}}